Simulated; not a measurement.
{"material": "amorphous SiO₂/largely crystalline HfO₂ with an oxide layer of 75% Nd and 25% Dy", "family": "dipole layers between amorphous silica and largely crystalline hafnia", "design": {"dopant": "Dy", "codopant": "Nd", "share": 75}, "added_cations_1e14_per_cm2": {"Dy": 1.81, "Nd": 5.44}, "method": "Learned potentials made this structure. NEP89 quenched the two films, and PET-MAD relaxed them, and then, with every mass set to 25 u, melted the middle of the stack at 5000 K, held it at 3200 K for 4.5 ps, cooled it to 1400 K in 9 ps and then to 100 K, and relaxed it. r²SCAN in our DFT code at 500 eV (PAW, Γ point, dipole correction) then relaxed it for up to 12 steps, towards 0.12 eV/Å. Atoms tagged 0 stayed where the potentials put them, and those tagged 2 moved as one body. The undoped stacks' and crystalline oxides' values were calculated beforehand in our DFT code, with the same PAW files. A threshold shift is the vacuum step of a blank, which is the same stack with a layer of HfO₂, less this stack's. The learned potential is poor for open 4f shells, so it melted Y in place of Dy, and only the DFT relaxation tells the two apart. There Dy is trivalent, with its 4f electrons held in the core, so their levels are left out of the gap. The learned potential is poor for open 4f shells, so it melted La in place of Nd, and only the DFT relaxation tells the two apart. There Nd is trivalent, with its 4f electrons held in the core, so their levels are left out of the gap.", "check_against_measurements": "This method missed its check: for six elements, differences between mean shifts were 0.32 V off, where 0.25 was allowed and predicting no change gives 0.44. That supports a large change's direction, and not its size. The other quantities are unchecked. Measured with Dy alone, in other stacks: about −0.25 V from a 1 nm cap, of which an unknown share reached the interface (Van Elshocht et al., Journal of Vacuum Science and Technology B 27, 209, 2009). No measured shift was compared for Nd.", "limits": "There is no silicon channel, gate metal or fixed charge, and the layer was put at the interface by hand. The potentials have no explicit long-range electrostatics. PET-MAD's energies favour large dipoles more than r²SCAN's do, so it probably exaggerates differences between layers. The slab's free faces can set its gap. The melt's height is fixed by an assumed volume for each oxide, which the added thickness mostly repeats.", "note": "This is one small glass. Its step scatters from glass to glass by 0.6 to 1.2 V, depending on the layer, so only the mean of many is a prediction. A state's shares are as our DFT code divides it among the atoms, and another division would give other shares.", "caution": "Some of these results are doubtful; see the notes after them.", "zero_of_the_shifts": "The blank only adds HfO₂ to HfO₂, which should shift nothing, yet its vacuum step lies 0.26 ± 0.05 V from that of the stack with no layer, for an unknown cause. So the zero of these shifts is unsure by about that much, and those from the blank were mostly more negative than the measured ones.", "threshold_shift_of_all_cells_V": {"mean": -0.584, "standard_error": 0.072, "cells": 128, "mean_from_the_stack_with_no_layer": -0.319}, "r2SCAN": {"vacuum_step_hafnia_less_silica_eV": -0.611, "slab_gap_eV": 4.111, "highest_filled_state_shares": {"O": 0.95, "Si": 0.01, "Hf": 0.01, "Dy": 0.01, "Nd": 0.01}, "lowest_empty_state_shares": {"O": 0.62, "Si": 0.15, "Hf": 0.03, "Dy": 0.01, "Nd": 0.2}, "threshold_shift_V": -0.755, "largest_force_left_eV_per_angstrom": 0.636, "dopants": {"Dy": {"effective_coordination_number": 5.1, "oxygen_bond_angstrom": 2.233, "share_of_its_oxygens_on_Si": 0.2, "share_of_its_oxygens_on_Hf": 0.7}, "Nd": {"effective_coordination_number": 4.79, "oxygen_bond_angstrom": 2.374, "share_of_its_oxygens_on_Si": 0.68, "share_of_its_oxygens_on_Hf": 0.36}}, "Si_O_Si_bridges": 39, "oxygens_on_one_Si": 18, "O_O_bonds": 0}, "structure_from_the_learned_potentials": {"cell_angstrom": [10.5, 10.5, 29.0], "elements": "O O O O O Si Si O Si Si Si Si O O O O O O Si O O O Si O Si Si O Si Si O O O O O O Si O O O O Si O O O O Si Si Si O O O Si Si Si O O O O O O O Si O O O Si O O Si Si O O Hf O O O Hf Hf O O O O Hf O O Hf O O Hf O Hf O O O Hf O O O O O Hf Hf O O O O O O O Hf O O O O O O O Hf Hf Hf Hf O O O O O Hf O O Hf Hf O O Hf Hf O O Hf Hf O Hf Hf O O O Dy O O Dy Nd O Nd Nd Nd O Nd O Nd O O O O O O", "tags": "00011101110100101100001110110011101000110001010010101100001001111000111112211211212111211122221112222112222221121112112221112222221211211211122111111111111111111111", "positions_angstrom": [[0.65, 7.372, 8.457], [7.923, 1.244, 8.685], [8.606, 9.774, 5.672], [7.626, 2.802, 14.147], [1.24, 1.062, 11.425], [8.009, 6.673, 9.802], [7.054, 9.508, 6.115], [5.082, 10.072, 12.103], [7.974, 2.847, 9.06], [7.517, 7.83, 15.159], [3.577, 5.791, 7.047], [2.282, 6.988, 12.491], [9.646, 9.429, 7.98], [1.666, 3.479, 5.12], [8.868, 8.083, 9.973], [0.365, 2.667, 7.218], [9.835, 4.339, 12.261], [6.896, 6.818, 10.96], [6.63, 6.561, 6.85], [2.725, 1.775, 6.742], [2.504, 6.864, 6.448], [7.392, 6.573, 8.295], [6.576, 1.999, 13.216], [1.987, 2.309, 14.996], [5.146, 3.129, 10.768], [6.426, 0.661, 8.423], [3.119, 10.004, 10.325], [10.036, 4.34, 10.673], [10.016, 9.482, 6.412], [9.395, 3.806, 5.348], [9.255, 3.053, 10.009], [9.169, 5.566, 10.002], [2.521, 6.432, 10.955], [0.58, 0.2, 6.229], [4.06, 4.38, 10.585], [1.262, 1.297, 7.232], [8.175, 3.65, 7.661], [7.003, 2.709, 5.421], [6.471, 3.208, 9.768], [5.698, 3.148, 12.312], [0.353, 3.848, 6.072], [1.536, 0.612, 8.66], [5.041, 6.431, 7.139], [5.767, 0.077, 9.771], [3.737, 4.37, 6.302], [2.217, 5.693, 15.0], [5.783, 1.675, 5.73], [3.136, 2.977, 5.736], [6.607, 8.16, 13.806], [4.432, 2.27, 5.003], [4.219, 1.823, 10.636], [7.929, 3.869, 6.074], [2.599, 5.102, 10.036], [1.598, 0.101, 10.209], [6.676, 9.743, 7.688], [6.801, 7.912, 5.945], [5.627, 1.62, 7.365], [6.175, 0.134, 5.289], [3.343, 4.902, 15.856], [0.434, 5.36, 6.688], [0.163, 8.031, 5.995], [10.235, 8.522, 9.17], [0.572, 9.326, 10.267], [6.517, 4.023, 19.966], [0.844, 7.507, 12.912], [0.928, 6.899, 6.901], [2.892, 5.455, 8.479], [7.207, 5.324, 5.963], [4.481, 0.217, 10.779], [0.845, 3.277, 15.604], [1.145, 4.358, 10.203], [9.942, 2.577, 15.185], [10.317, 2.708, 18.591], [1.603, 0.221, 21.984], [10.347, 8.326, 23.994], [6.932, 6.632, 20.144], [5.299, 5.513, 16.115], [3.35, 1.638, 22.467], [7.101, 6.636, 16.239], [10.276, 1.504, 20.327], [6.851, 0.268, 23.938], [0.992, 3.549, 17.179], [10.348, 6.886, 22.47], [6.178, 5.239, 14.304], [5.876, 3.733, 17.086], [8.673, 5.351, 19.822], [5.098, 8.001, 22.18], [3.42, 6.682, 20.414], [1.69, 0.246, 19.89], [3.556, 10.156, 16.571], [5.099, 9.474, 23.569], [8.61, 5.472, 21.984], [3.349, 0.268, 23.94], [8.596, 7.998, 22.182], [0.349, 8.5, 14.732], [3.38, 1.378, 20.386], [8.582, 3.836, 18.401], [6.845, 8.327, 23.997], [5.099, 2.752, 22.177], [6.851, 5.517, 23.939], [5.099, 4.224, 23.567], [1.748, 5.571, 19.824], [6.905, 1.108, 20.262], [10.352, 5.517, 23.944], [3.349, 5.519, 23.942], [3.35, 8.328, 23.994], [8.61, 0.221, 21.984], [1.602, 5.471, 21.985], [10.351, 0.266, 23.942], [6.941, 7.678, 18.153], [10.281, 6.677, 20.345], [8.6, 2.749, 22.182], [0.144, 4.225, 19.82], [3.144, 9.533, 19.401], [1.752, 9.867, 14.219], [1.599, 7.999, 22.183], [3.292, 4.361, 19.316], [10.264, 7.964, 18.475], [3.348, 6.888, 22.469], [6.847, 6.888, 22.47], [1.6, 9.474, 23.569], [8.792, 6.562, 18.223], [7.401, 9.069, 16.224], [1.368, 1.3, 18.252], [5.104, 0.225, 21.984], [10.351, 3.077, 23.991], [8.6, 9.472, 23.569], [6.848, 3.078, 23.993], [1.602, 2.749, 22.18], [1.602, 4.223, 23.569], [8.725, 0.141, 19.848], [3.352, 3.077, 23.994], [5.54, 8.989, 18.716], [4.946, 5.356, 19.853], [6.848, 1.639, 22.468], [5.892, 1.001, 14.33], [8.604, 1.338, 18.133], [8.603, 4.223, 23.568], [4.936, 0.095, 19.796], [5.267, 1.367, 18.295], [6.815, 2.725, 18.536], [10.351, 1.636, 22.467], [5.1, 5.474, 21.983], [4.554, 7.447, 15.783], [9.54, 10.186, 14.128], [0.716, 1.055, 13.516], [3.613, 7.877, 12.746], [7.429, 1.098, 12.16], [3.502, 8.172, 17.623], [8.779, 4.755, 14.22], [0.806, 4.792, 14.956], [5.253, 6.163, 12.56], [7.362, 9.434, 11.893], [3.345, 1.894, 17.032], [8.982, 7.363, 14.581], [8.154, 0.779, 15.586], [10.474, 8.806, 16.71], [4.234, 9.468, 14.448], [5.202, 6.358, 18.109], [1.811, 7.172, 15.474], [0.084, 9.502, 19.758], [1.576, 6.977, 18.388], [2.714, 5.651, 13.42], [8.293, 8.972, 18.936]]}, "structure_after_r2SCAN": {"cell_angstrom": [10.5, 10.5, 29.0], "elements": "O O O O O Si Si O Si Si Si Si O O O O O O Si O O O Si O Si Si O Si Si O O O O O O Si O O O O Si O O O O Si Si Si O O O Si Si Si O O O O O O O Si O O O Si O O Si Si O O Hf O O O Hf Hf O O O O Hf O O Hf O O Hf O Hf O O O Hf O O O O O Hf Hf O O O O O O O Hf O O O O O O O Hf Hf Hf Hf O O O O O Hf O O Hf Hf O O Hf Hf O O Hf Hf O Hf Hf O O O Dy O O Dy Nd O Nd Nd Nd O Nd O Nd O O O O O O", "tags": "00011101110100101100001110110011101000110001010010101100001001111000111112211211212111211122221112222112222221121112112221112222221211211211122111111111111111111111", "positions_angstrom": [[0.65, 7.372, 8.457], [7.923, 1.244, 8.685], [8.606, 9.774, 5.672], [7.753, 2.916, 14.329], [1.232, 1.255, 11.27], [8.04, 6.697, 9.787], [7.054, 9.508, 6.115], [5.178, 10.287, 12.128], [8.015, 2.858, 9.068], [7.946, 8.086, 14.907], [3.577, 5.791, 7.047], [2.57, 7.239, 12.218], [9.646, 9.429, 7.98], [1.666, 3.479, 5.12], [8.89, 8.111, 9.965], [0.365, 2.667, 7.218], [9.849, 4.383, 12.262], [6.914, 6.853, 10.912], [6.63, 6.561, 6.85], [2.725, 1.775, 6.742], [2.504, 6.864, 6.448], [7.392, 6.573, 8.295], [6.593, 2.209, 13.411], [2.395, 2.632, 14.702], [5.226, 3.226, 10.813], [6.426, 0.661, 8.423], [3.143, 10.101, 10.384], [10.072, 4.39, 10.685], [10.016, 9.482, 6.412], [9.395, 3.806, 5.348], [9.316, 3.087, 9.99], [9.201, 5.593, 9.978], [2.68, 6.652, 10.696], [0.58, 0.2, 6.229], [4.151, 4.491, 10.612], [1.262, 1.297, 7.232], [8.175, 3.65, 7.661], [7.003, 2.709, 5.421], [6.533, 3.237, 9.792], [5.812, 3.334, 12.344], [0.353, 3.848, 6.072], [1.536, 0.612, 8.66], [5.041, 6.431, 7.139], [5.762, 0.124, 9.776], [3.737, 4.37, 6.302], [2.546, 5.928, 14.674], [5.783, 1.675, 5.73], [3.136, 2.977, 5.736], [6.961, 8.478, 13.641], [4.432, 2.27, 5.003], [4.274, 1.94, 10.684], [7.929, 3.869, 6.074], [2.664, 5.188, 10.044], [1.609, 0.148, 10.204], [6.676, 9.743, 7.688], [6.801, 7.912, 5.945], [5.627, 1.62, 7.365], [6.175, 0.134, 5.289], [3.775, 5.182, 15.427], [0.434, 5.36, 6.688], [0.163, 8.031, 5.995], [10.264, 8.541, 9.174], [0.597, 9.369, 10.252], [7.255, 4.44, 19.659], [1.167, 7.847, 12.599], [0.928, 6.899, 6.901], [2.892, 5.455, 8.479], [7.207, 5.324, 5.963], [4.496, 0.334, 10.814], [1.297, 3.593, 15.388], [1.208, 4.468, 10.294], [10.35, 2.854, 15.204], [10.896, 3.06, 18.157], [2.222, 0.628, 21.584], [10.967, 8.733, 23.594], [7.533, 7.018, 19.812], [5.683, 5.833, 15.898], [3.97, 2.044, 22.068], [7.551, 6.878, 15.967], [10.899, 1.905, 19.918], [7.471, 0.674, 23.539], [1.61, 4.031, 16.899], [10.968, 7.293, 22.071], [6.593, 5.454, 14.119], [6.234, 4.168, 17.01], [9.233, 5.656, 19.441], [5.718, 8.407, 21.781], [4.029, 7.06, 19.991], [2.312, 0.716, 19.476], [3.997, 10.351, 16.4], [5.719, 9.881, 23.169], [9.23, 5.879, 21.585], [3.969, 0.675, 23.541], [9.216, 8.405, 21.783], [0.715, 8.756, 14.448], [4.006, 1.822, 19.981], [9.14, 4.168, 17.927], [7.465, 8.733, 23.597], [5.719, 3.159, 21.777], [7.47, 5.924, 23.54], [5.719, 4.63, 23.168], [2.317, 5.896, 19.455], [7.518, 1.56, 19.89], [10.972, 5.924, 23.544], [3.969, 5.926, 23.542], [3.97, 8.735, 23.595], [9.23, 0.627, 21.585], [2.221, 5.878, 21.585], [10.971, 0.673, 23.542], [7.515, 8.013, 17.877], [10.878, 7.045, 19.975], [9.22, 3.156, 21.782], [0.665, 4.584, 19.427], [3.749, 9.93, 19.196], [2.175, 10.131, 13.953], [2.218, 8.406, 21.784], [3.865, 4.691, 19.048], [10.83, 8.297, 18.167], [3.968, 7.295, 22.07], [7.467, 7.294, 22.071], [2.22, 9.88, 23.17], [9.353, 6.89, 17.874], [7.89, 9.309, 16.0], [2.002, 1.706, 17.799], [5.724, 0.632, 21.584], [10.971, 3.483, 23.592], [9.22, 9.879, 23.17], [7.468, 3.485, 23.594], [2.222, 3.156, 21.781], [2.222, 4.629, 23.17], [9.36, 0.494, 19.484], [3.972, 3.484, 23.594], [6.132, 9.337, 18.46], [5.534, 5.652, 19.501], [7.468, 2.046, 22.069], [5.588, 1.469, 14.484], [9.184, 1.637, 17.761], [9.223, 4.63, 23.169], [5.541, 0.499, 19.43], [5.928, 1.659, 17.856], [7.398, 3.087, 18.231], [10.971, 2.043, 22.068], [5.72, 5.88, 21.583], [4.941, 7.695, 15.581], [9.985, 10.474, 14.001], [1.084, 1.328, 13.394], [3.981, 7.979, 12.508], [7.455, 1.162, 12.487], [4.123, 8.463, 17.584], [8.98, 4.898, 14.259], [1.121, 5.053, 14.661], [5.391, 6.132, 12.419], [7.375, 9.589, 11.709], [4.058, 2.067, 16.45], [9.381, 7.584, 14.311], [8.626, 0.98, 15.458], [10.921, 9.134, 16.411], [4.468, 9.572, 14.294], [5.748, 6.749, 17.84], [2.187, 7.424, 15.086], [0.713, 9.926, 19.326], [2.151, 7.326, 18.039], [2.929, 5.82, 13.063], [8.877, 9.303, 18.669]]}, "notes_on_the_results": {"known_limit": "Where our DFT code holds a lanthanide's 4f shell in the core, it uses pslibrary's PAW files with an added f projector. That projector was set by agreement with VASP, so a repeat in VASP isn't wholly independent. "}, "run_times": ["melt and quench of 2 cells with the learned potential PET-MAD, 64 runs (164 atoms): 2,217 to 6,336 s each on 4 vCPUs (AMD EPYC, Intel Xeon).", "r²SCAN relaxation in our DFT code, 128 runs (164 atoms): 153 to 1,060 s each on 16 vCPUs (AMD EPYC, Intel Xeon).", "HSE06 single point in our DFT code, 4 runs (164 atoms): 430 to 1,171 s each on 16 vCPUs (AMD EPYC, Intel Xeon)."]}